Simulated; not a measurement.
{"formula": "YTiSbO6", "space_group": "P-31c", "property": "lattice thermal conductivity", "of": {"temperature_K": 600}, "method": {"name": "the phonons' Boltzmann equation with three-phonon, four-phonon and isotope scattering, and wave-like tunnelling between branches, on forces from r²SCAN", "program": "The DFT code, phono3py 4.13 and FourPhonon 1.3, with our own scripts for the force constants", "known_error": "In our test of r²SCAN near 300 K on 44 crystals that are bonded in three dimensions, it lay typically 13% above single crystals' measured values and 50% above polycrystals', and one in ten was off by a factor of 2."}, "notes": ["The crystal is taken as perfectly ordered, and any mixing of its elements on one kind of site, as in a solid solution, would usually lower the conductivity, and greatly if their masses differ widely.", "The conductivity is a mean over directions, for the perfect lattice as it is at 0 K, whether or not that survives to this temperature.", "The force constants were fitted to the forces in 78 randomly displaced supercells, with Born charges found by perturbation theory with r²SCAN.", "The strongest bonds set the cubic forces' share, which says little of a loosely held atom.", "The carriers' medians are weighted by the heat that each mode carries, and that of the free path needn't be the product of the other two. These medians follow whichever modes still carry the heat, so more scattering can raise them.", "Branches are counted from the lowest at each wavevector.", "The phonons' mesh has 405 wavevectors, and a listed mode's share of the heat is that of all its equivalent wavevectors together. The modes nearest Γ also stand for the longer waves that the mesh misses, so their shares, and those of the lowest frequencies, depend on the mesh.", "Tunnelling between branches is in the conductivity, and is left out of the shares of the heat and of the medians.", "Wavevectors q are in the reciprocal axes of the conventional cell.", "The values leave out spin–orbit coupling.", "The remaining notes are on the crystal's structure and ground state.", "In a wide-gap oxide of Ti, V, Nb, Ta, Mo or W, the gap in r²SCAN is typically 0 to 15% below the measured edge of absorption, by our tests."], "structure": {"cell": {"a": 5.17, "c": 9.718}, "sites": [["Y", "2b", 0, 0, 0], ["Ti", "2c", "1/3", "2/3", 0.25], ["Sb", "2d", "2/3", "1/3", 0.25], ["O", "12i", 0.002, 0.3626, 0.1392]], "relaxed_in": "r²SCAN", "starting_structure": "a calculated one from the Alexandria database"}, "values": {"conductivity_W_per_m_K": 4.0, "conductivity_by_axis_W_per_m_K": {"a": 4.3, "b": 4.3, "c": 3.5}, "isotopically_pure_conductivity_W_per_m_K": 4.0, "conductivity_in_100_nm_grains_W_per_m_K": 3.2, "conductivity_by_axis_within_one_100_nm_grain_W_per_m_K": {"a": 3.4, "b": 3.4, "c": 2.8}, "frequency_below_which_heat_is_carried_in_100_nm_grains_cm-1": {"50%": 79, "90%": 237}, "percent_of_heat_by_the_lowest_three_branches_in_100_nm_grains": 60, "lattice_thermal_diffusivity_mm2_per_s": 1.3, "isochoric_heat_capacity_MJ_per_m3_K": 3.05, "heat_carriers": {"median_free_path_nm": 17, "median_speed_km_per_s": 3.2, "median_lifetime_ps": 4.7, "percent_of_heat_capacity_that_carries_half_the_heat": 0.75}, "frequency_below_which_heat_is_carried_cm-1": {"50%": 72, "90%": 200}, "percent_of_heat_by_frequency_cm-1": {"0 to 50": 25, "50 to 100": 47, "100 to 150": 13, "150 to 200": 5, "200 to 250": 3, "250 to 300": 1, "300 to 350": 2, "over 350": 4}, "percent_of_heat_by_branch": {"1": 26, "2": 21, "3": 21, "4": 4, "5": 7, "6": 3, "7 to 54": 18}, "modes_that_carry_the_most_heat": [{"branch": 3, "at": "q = (1/9, 0, 0)", "equivalent_wavevectors": 6, "frequency_cm-1": 63, "speed_km_per_s": 7.4, "lifetime_ps": 9.7, "percent_of_heat": 7.9}, {"branch": 1, "at": "q = (1/9, 0, 1/5)", "equivalent_wavevectors": 12, "frequency_cm-1": 37, "speed_km_per_s": 3.4, "lifetime_ps": 25, "percent_of_heat": 7.4}, {"branch": 3, "at": "q = (1/9, 0, 1/5)", "equivalent_wavevectors": 12, "frequency_cm-1": 75, "speed_km_per_s": 6.7, "lifetime_ps": 4.8, "percent_of_heat": 5.2}, {"branch": 2, "at": "q = (1/9, 0, 1/5)", "equivalent_wavevectors": 12, "frequency_cm-1": 40, "speed_km_per_s": 4.1, "lifetime_ps": 12, "percent_of_heat": 4.8}, {"branch": 3, "at": "q = (0, 0, 1/5)", "equivalent_wavevectors": 2, "frequency_cm-1": 40, "speed_km_per_s": 5.8, "lifetime_ps": 28, "percent_of_heat": 4.1}, {"branch": 1, "at": "q = (1/9, 0, 0)", "equivalent_wavevectors": 6, "frequency_cm-1": 27, "speed_km_per_s": 3.2, "lifetime_ps": 27, "percent_of_heat": 4.0}, {"branch": 2, "at": "q = (1/9, 0, 0)", "equivalent_wavevectors": 6, "frequency_cm-1": 36, "speed_km_per_s": 4.3, "lifetime_ps": 9.7, "percent_of_heat": 2.8}, {"branch": 1, "at": "q = (1/9, 0, 2/5)", "equivalent_wavevectors": 12, "frequency_cm-1": 51, "speed_km_per_s": 3.0, "lifetime_ps": 10, "percent_of_heat": 1.8}], "heat_capacity_weighted_anharmonic_linewidth_percent_of_frequency": 3.8, "cubic_forces_at_classical_thermal_displacements_percent_of_harmonic": 20, "four_phonon_percent_of_heat_carrying_phonons_scattering": 7, "tunnelling_percent_of_conductivity": 15}, "ground_state": {"method": "r²SCAN", "program": "dft", "energy_above_hull_meV_per_atom": 20, "magnetic_order": "none"}, "notes_on_the_results": {"notes": ["The conductivity would be 7% higher without four-phonon scattering, and 1% higher in the relaxation-time approximation.", "Our own correction for the longest sound waves, which phono3py's mesh samples poorly, gives 13% of the conductivity.", "The grains' walls are taken to scatter every phonon. The conductivity in grains includes 0.61 W/(m K) of tunnelling, which was calculated again with the walls' scattering added to the modes' widths. The values by axis within one grain include tunnelling.", "Tunnelling isn't calculated again for the mean values without four-phonon scattering and with one isotope of each element, but is held at 0.61 W/(m K).", "By the fitted force constants, the lowest optical mode at Γ is 108 cm⁻¹, moving the atoms mostly perpendicular to c, with 51% of its kinetic energy on Sb, 32% on O and 18% on Ti; and the lowest mode of the waves that double the cell, at M, is 55 cm⁻¹, with 54% of its kinetic energy on Y, 19% on Sb, 15% on Ti and 11% on O. A mode can be low because its atoms are heavy, so these shares needn't show which atom is held most loosely.", "A separate calculation of its harmonic spectrum, by frozen waves, found no imaginary mode at its own wavevectors."]}, "run_times": {"this_property": ["Drawing of randomly displaced supercells: 2 s on 4 vCPUs (AMD EPYC).", "r²SCAN single point, 76 runs: from 6 s (54 atoms, 2×2×2 k-mesh) to 32 s (90 atoms, 2×2×2 k-mesh) on 16 vCPUs, summing to 16 min.", "r²SCAN single point, 6 runs (54 atoms, 6 k-points): 18 to 21 s each on 4 vCPUs (AMD EPYC), summing to 1.9 min.", "r²SCAN DFPT permittivity and Born charges with their ground state (18 atoms, 48 k-points, further k-points of its own for the field's response): 14 s on 16 vCPUs (AMD EPYC).", "phono3py and FourPhonon, phonon Boltzmann transport with three-phonon scattering and randomly sampled four-phonon processes, after a fit of force constants to given forces (18 atoms, 405 three-phonon q-points): 4.0 min on 16 vCPUs (AMD EPYC).", "Together these used 5.4 vCPU-hours."]}}